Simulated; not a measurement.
{"formula": "Ti2VPd9", "space_group": "P4/mmm", "property": "Bader charges", "method": {"name": "r²SCAN, with Bader's analysis of the density", "program": "our DFT code", "known_error": "In our tests on over 100 crystals, our DFT code's and VASP's mean charges of an element differed by 0.01 e in the median, and by about 0.3 e at most, in perchlorates, where our DFT code's match a calculation with all the electrons."}, "notes": ["Sites are numbered by element in the order of the structure's list, and are given only where an element's atoms differ by 0.05 e or more.", "A Bader charge is not an oxidation state: in a salt it's usually smaller, and in an alloy it also counts how the atoms share the space.", "Our own script averages the atoms' charges, and gives any maximum of the density on a bond between two like atoms of a non-metal or metalloid to those atoms.", "Electrons between the atoms, as in an electride, count as an atom's unless the density has a maximum there.", "The remaining notes are on the crystal's structure and ground state.", "r²SCAN can give a metal moments that are too large, or that the real one lacks, and can choose the wrong order."], "caution": "The crystal's structure or ground state is in some doubt; see the notes after the results.", "structure": {"cell": {"a": 3.892, "c": 11.674}, "sites": [["Ti", "2g", 0, 0, 0.3314], ["V", "1a", 0, 0, 0], ["Pd", "1c", 0.5, 0.5, 0], ["Pd", "2e", 0, 0.5, 0.5], ["Pd", "2h", 0.5, 0.5, 0.3341], ["Pd", "4i", 0, 0.5, 0.1684]], "relaxed_in": "r²SCAN", "starting_structure": "a calculated one from the Alexandria database"}, "values": {"mean_charges_e": {"Ti": 1.59, "V": 1.26, "Pd": -0.49}, "charges_of_unlike_sites_e": {"Pd1": -0.45, "Pd2": -0.51, "Pd3": -0.51, "Pd4": -0.48}, "mean_basin_volumes_Å3": {"Ti": 9.6, "V": 10.4, "Pd": 16.4}}, "ground_state": {"method": "r²SCAN", "program": "our DFT code", "energy_above_hull_meV_per_atom": 0, "magnetic_order": "antiferromagnetic", "kind_of_order_is_decided_in_this_method": false}, "notes_on_the_results": {"notes": ["The remaining notes are on the crystal's structure and ground state.", "The magnetic order is undecided, since the lowest states are too close to rank with confidence."]}, "run_times": {"this_property": ["Our DFT code, r²SCAN single point with Bader charges (24 atoms, 324 k-points, spin-polarised): 98 s on 16 vCPUs (Intel Xeon)."]}}